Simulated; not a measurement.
{"formula": "PbTi2O6", "space_group": "C2/m", "property": "point defect", "of": {"defect": "Ti vacancy"}, "method": {"name": "r²SCAN supercell at one k-point, searched from several starting structures in PBEsol, corrected for its size, and set against HSE06's band edges", "program": "VASP 6.6.1, with our DFT code for the band edges and the permittivity, and pydefect 0.10.1 for the correction"}, "notes": ["Charges from +4 to −4 were calculated, in a supercell of 72 atoms whose images lie 9.8 Å apart. There, at one mean-value k-point, away from Γ, VASP relaxed 82 defect structures with PBEsol, and then, with r²SCAN, the best at each charge that the defect held. A relaxation stops, often at its first step in the second functional, once it is predicted to gain under 4 meV more in the first or 8 meV in the second, and that gain is counted. One that runs out of steps may have up to 50 meV left. The size correction (after Kumagai and Oba) uses a static permittivity of 19 to 50 by axis.", "The remaining notes are on the crystal's structure and ground state.", "The gap in r²SCAN is typically 20 to 30% too narrow, by our tests."], "caution": "Some of these results are doubtful; see the notes after them.", "structure": {"cell": {"a": 9.827, "b": 3.657, "c": 6.711, "beta": 115.84}, "sites": [["Pb", "2a", 0, 0, 0], ["Ti", "4i", 0.177, 0, 0.6155], ["O", "4i", 0.0156, 0, 0.6932], ["O", "4i", 0.2899, 0, 0.4145], ["O", "4i", 0.3484, 0, 0.8946]], "relaxed_in": "r²SCAN", "starting_structure": "a calculated one, made by putting other elements into a structure from the Materials Project or the Crystallography Open Database and relaxing it with the learned potential PET-OMat"}, "values": {"host_band_gap_eV": 2.22, "stable_charges": null, "transition_levels": [{"charges": "+4/+3", "above_valence_band_eV": 0.21, "below_conduction_band_eV": 2.02}, {"charges": "+3/+2", "above_valence_band_eV": null, "below_conduction_band_eV": null}, {"charges": "+2/+1", "above_valence_band_eV": null, "below_conduction_band_eV": null}, {"charges": "+1/0", "above_valence_band_eV": 1.5, "below_conduction_band_eV": 0.73}, {"charges": "0/-1", "above_valence_band_eV": 1.52, "below_conduction_band_eV": 0.71}, {"charges": "-1/-2", "above_valence_band_eV": 1.94, "below_conduction_band_eV": 0.28}], "formation_energy_with_fermi_level_at_valence_band_top_eV": {"+4": -0.74, "+3": -0.54, "+2": null, "+1": 1.97, "0": 3.47, "-1": 4.98, "-2": 6.92, "-3": 9.73, "-4": 11.43}, "formation_energy_with_fermi_level_in_mid_gap_eV": null, "growth_for_these_energies": {"chemical_potentials_from_elements_at_0_K_eV": {"Ti": -9.86}, "in_equilibrium_with": ["the phases into which the crystal would decompose, in its place", "solid PbO₂ from the Materials Project", "solid TiO₂ from the Materials Project", "solid PbTi₃O₇ from the Materials Project"]}, "unpaired_electrons": {"+4": 0, "+3": 1, "+2": 0, "+1": 1, "0": 2, "-1": 1, "-2": 0}}, "ground_state": {"method": "r²SCAN", "program": "our DFT code", "energy_above_hull_meV_per_atom": 17, "magnetic_order": "none"}, "notes_on_the_results": {"notes": ["Aligned by the mean electrostatic potential, HSE06's valence-band top lies 0.57 eV below r²SCAN's, and its conduction-band bottom 0.27 eV above r²SCAN's, whose gap is 1.38 eV with the supercell's settings. These values leave out spin–orbit coupling, which widens the ground state's gap by 0.02 eV. Unless it is said below, a deep level stays put while those edges move, so its depth changes by that edge's shift.", "At a charge of −2, one O atom nearby moves 1.8 Å, into the empty site, and then has 2 O at 1.43 Å. At a charge of −1, with one unpaired electron and 81% of the atoms' spin on two O, one O atom nearby moves 1.8 Å, into the empty site, and then has 2 O at 1.32 to 1.38 Å. At a charge of 0, with two unpaired electrons and 87% of the atoms' spin on two O, one O atom nearby moves 1.2 Å, and then has 1 O at 1.24 Å. At a charge of +1, with one unpaired electron and 76% of the atoms' spin on two O, one O atom nearby moves 1.5 Å, and then has 2 O at 1.34 to 1.38 Å, while one other O atom moves 1.0 Å. At a charge of +3, with one unpaired electron and 81% of the atoms' spin on two O, one O atom nearby moves 1.4 Å towards the site, and then has 1 O at 1.25 Å, while 2 other O atoms move 0.9 to 1.3 Å, and 4 atoms have between them formed 2 O–O bonds of 1.25 to 1.33 Å.", "At a charge of −4 it or the atoms near it can rearrange, but the best such structure that was found misses being stable by 0.06 eV where it comes nearest: its 6 nearest O (at first 1.87 to 2.11 Å away) move by up to 0.4 Å outwards.", "By these energies the crystal can't form from O₂ at 1000 K and 1 bar (−1.10 eV for O), so, of the growths that its competing phases allow, the one that needs the least of that gas is taken, whether or not it is the best. These energies put the crystal 17 meV per atom above its competing phases of other formulas, which is within the functional's error, so it is taken as level with them, which narrows the chemical potentials' range or fixes them.", "The following capture's numbers are only for information, and aren't settled, since the energy of one of its two charges isn't. At a charge of +2 the defect can capture an electron from the conduction-band bottom, which frees 1.16 eV. Its luminescence isn't settled, since with the atoms held the charge of +1 didn't stay on the defect, so these numbers are only for information. The atoms then move, by 10.2 amu^½ Å in mass-weighted distance, and give 1.09 eV to phonons, so the emission peaks at 0.06 eV. Of that relaxation, 0.13 eV is the correction for the cell's size, mostly for the ions' polarisation beyond it. The motion and its forces are only those within the cell. By the forces that set off that motion, the phonons' mean energy is 32 meV, and so the Huang–Rhys factor is 34. That makes the band 0.44 eV wide at half its height in the cold, and 0.59 eV at 300 K. The two states' parabolas cross 0.00 eV up, which is the classical barrier to capture without light. Any error in HSE06's gap passes into these energies. This capture is at the level (+2/+1), 1.07 eV above the valence-band top and 1.16 eV below the conduction-band bottom. That isn't among the levels above, since the state at a charge of +2 misses being stable by 0.18 eV where it comes nearest. In that state, one O atom nearby moves 1.6 Å, and then has 2 O at 1.41 to 1.46 Å, while 2 other O atoms move 0.9 to 1.2 Å, and 4 atoms have between them formed 3 O–O bonds of 1.41 to 1.46 Å.", "At a charge of −2 or above, the vacancy's holes can bond the anions around it in many ways. So further starting structures brought those anions together, or moved one towards the empty site. The most promising new structures, if any, were also relaxed in r²SCAN, and count where it finds them clearly lower. A still lower one isn't ruled out. That near the valence-band top, and at so high a charge, (+4/+3) may not lie in the gap at all, given the error of the correction for the cell's size. That near the conduction-band bottom, and at so high a charge, (−1/−2) may not lie in the gap at all, given the error of the correction for the cell's size.", "The closed shell at a charge of +2 came out unstable beside a stable open one, from whose structure it wasn't started. So a lower form or spin of it may have been missed, and its energy and levels aren't settled. That charge may be the lowest in mid-gap, so the energy there isn't settled.", "These numbers aren't settled, and are only for information. The charges that came out stable are +4, +3, +1, 0, −1 and −2. With the Fermi level at the valence-band top, the formation energy came out at 0.90 eV at a charge of +2. Counted from the valence-band top, the runs put the level (+3/+1) at 1.25 eV. In mid-gap the formation energy came out at 2.80 eV.", "With the Fermi level less than 0.19 eV above the valence-band top its energy is below zero, so it would form until it had pushed the Fermi level back.", "The size correction reaches 1.6 eV, so the energy at a charge of −4 is less sure. The level (+4/+3) lies inside r²SCAN's own valence band, and would leave the gap if it moved with that edge to HSE06's. By this method, the last hole at a charge of +4 is bound hardly more deeply, if at all, than one that traps itself in the perfect crystal, which gains 0.36 eV with its self-interaction avoided. So it may belong or pass to the host, and that charge may not be stable. The charge 0 is stable by only 0.01 eV, which is within this method's error, so it may not be stable at all. Its structure at a charge of +4 isn't described here, and may differ by bonds that are broken or made. Each charge's spin was chosen at a k-point that splits degenerate levels, and in PBEsol unless another came close there, so a higher one may be the true one. Only the nearest neighbours are listed, so longer bonds may be left out."], "on_the_method": {"known_error": "This sort of defect wasn't checked systematically, but donors' levels deeper than 0.1 eV were 0.4 eV from measured ones on average, and anion vacancies' 0.6 eV; formation energies were 0.5 eV off for Schottky and Frenkel pairs, nearly all in halides, and a like calculation of neutral oxygen vacancies was 0.8 eV off."}}, "run_times": {"this_property": ["Our DFT code, r²SCAN single point (9 atoms, 100 k-points): 9 s on 4 vCPUs (Intel Xeon Platinum 8488C).", "Our DFT code, HSE06 single point with band energies (9 atoms, 144 k-points, bands at 1 k-point): 53 s on 16 vCPUs (AMD EPYC).", "Our DFT code, r²SCAN single point with band energies (9 atoms, 225 k-points, bands at 4 k-points): 12 s on 4 vCPUs (AMD EPYC).", "Our DFT code, r²SCAN DFPT Γ-point phonons, permittivity and Born charges with their ground state (9 atoms, 144 k-points, further k-points of its own for the field's response): 31 s on 16 vCPUs (AMD EPYC).", "pydefect, finite-size charge corrections, 87 runs: 2 to 4 s each on 4 vCPUs (AMD EPYC), summing to 4.1 min.", "Its runs, timed or not, include those on the perfect crystal, and any on an element, but not those behind its hull of competing phases."]}}